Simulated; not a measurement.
{"formula": "Sr4YMg5", "space_group": "P4/mmm", "property": "plasma frequency and Fermi velocity", "method": {"name": "r²SCAN", "program": "The DFT code and BoltzTraP2 26.3.1", "known_error": "In our tests on 28 metals, its plasma frequencies missed the measured ones by 13% in the median and were mostly too high, most of all in the magnets Fe and FeSn, at 1.7 and 2.6 times the measured."}, "notes": ["BoltzTraP2 interpolated the bands from 1020 irreducible k-points. The sums over the Fermi surface are at 300 K, without spin–orbit coupling. The plasma frequency is Drude's, unscreened. All electrons are taken to have one mean free path λ, which isn't calculated. Correlations that make electrons heavier are left out.", "These are the figures of the magnetic order that is given, and can change much with that order."], "caution": "The crystal's structure or ground state is in some doubt; see the notes after the results.", "structure": {"cell": {"a": 4.067, "c": 21.039}, "sites": [["Sr", "2g", 0, 0, 0.1874], ["Sr", "2g", 0, 0, 0.3961], ["Y", "1a", 0, 0, 0], ["Mg", "1d", 0.5, 0.5, 0.5], ["Mg", "2h", 0.5, 0.5, 0.0808], ["Mg", "2h", 0.5, 0.5, 0.2924]], "relaxed_in": "r²SCAN", "starting_structure": "a calculated one from the Alexandria database"}, "values": {"plasma_frequency_eV": 3.6, "rms_fermi_velocity_1e5_m_per_s": 4.47, "resistivity_times_mean_free_path_1e-16_ohm_m2": 18.5, "lowest_plasma_frequency_eV": 3.2, "highest_plasma_frequency_eV": 3.78, "resistivity_times_mean_free_path_along_best_axis_1e-16_ohm_m2": 17.1, "resistivity_times_mean_free_path_along_worst_axis_1e-16_ohm_m2": 22.2, "spin_polarisation_of_current_percent": -4}, "ground_state": {"method": "r²SCAN", "program": "dft", "energy_above_hull_meV_per_atom": 41, "magnetic_order": "ferromagnetic", "kind_of_order_is_decided_in_this_method": false}, "notes_on_the_results": {"notes": ["The plasma frequency is 3.78 eV in the ab plane and 3.20 along c, with a root mean square of 3.60.", "The resistivity times λ is 17.1 × 10⁻¹⁶ Ω m² in the ab plane and 22.2 along c, with a harmonic mean of 18.5.", "The mean plasma frequency is 2.49 eV for the majority spin and 2.60 eV for the minority spin, which add in squares. In these sums the two spins have 0.42 and 0.45 states per eV and atom, with root-mean-square velocities of 4.44 and 4.49 × 10⁵ m/s. With one relaxation time, the current's spin polarisation is 4%, in favour of the minority spin.", "The remaining notes are on the crystal's structure and ground state.", "The magnetic order is undecided, since a rougher run with opposed spins, which are slight within the atomic spheres, ended near or below parallel spins and wasn't followed up. DFT often gives a metal weak moments that the real one lacks, so this one's may not be real."]}, "run_times": {"this_property": ["r²SCAN single point with band energies, 9 runs (10 atoms, 288 k-points, spin-polarised): from 15 s (bands at 40 k-points) to 66 s (bands at 1,020 k-points) on 16 vCPUs (AMD EPYC), summing to 6.5 min.", "BoltzTraP2, band interpolation and Boltzmann transport, 5 runs (10 atoms, 20 bands): from 6 s (40 irreducible k-points) to 17 s (1,020 irreducible k-points) on 4 vCPUs (AMD EPYC), summing to 53 s.", "Together these used 1.8 vCPU-hours."]}}